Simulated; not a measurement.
{"formula": "CoNi8Rh4", "space_group": "C2/m", "property": "Bader charges", "method": {"name": "r²SCAN, with Bader's analysis of the density", "program": "our DFT code", "known_error": "In our tests on over 100 crystals, our DFT code's and VASP's mean charges of an element differed by 0.01 e in the median, and by about 0.3 e at most, in perchlorates, where our DFT code's match a calculation with all the electrons."}, "notes": ["Sites are numbered by element in the order of the structure's list, and are given only where an element's atoms differ by 0.05 e or more.", "A Bader charge is not an oxidation state: in a salt it's usually smaller, and in an alloy it also counts how the atoms share the space.", "Our own script averages the atoms' charges, and gives any maximum of the density on a bond between two like atoms of a non-metal or metalloid to those atoms.", "Electrons between the atoms, as in an electride, count as an atom's unless the density has a maximum there.", "The remaining notes are on the crystal's structure and ground state.", "r²SCAN puts the magnetic metals Cr, Fe and Co too low in energy beside many of their compounds, so one that has been made can seem unstable, most of all where that element is among its competing phases.", "r²SCAN can give a metal moments that are too large, or that the real one lacks, and can choose the wrong order."], "caution": "The crystal's structure or ground state is in some doubt; see the notes after the results.", "structure": {"cell": {"a": 8.135, "b": 3.606, "c": 10.47, "beta": 95.18}, "sites": [["Co", "2a", 0, 0, 0], ["Ni", "4i", 0.082, 0, 0.7727], ["Ni", "4i", 0.229, 0, 0.3055], ["Ni", "4i", 0.3032, 0, 0.076], ["Ni", "4i", 0.4643, 0, 0.6203], ["Rh", "4i", 0.153, 0, 0.5409], ["Rh", "4i", 0.3903, 0, 0.8486]], "relaxed_in": "r²SCAN", "starting_structure": "a calculated one from the Alexandria database"}, "values": {"mean_charges_e": {"Co": 0.33, "Ni": 0.1, "Rh": -0.29}, "charges_of_unlike_sites_e": {"Ni1": 0.09, "Ni2": 0.13, "Ni3": 0.05, "Ni4": 0.13, "Rh1": -0.22, "Rh2": -0.35}, "mean_basin_volumes_Å3": {"Co": 10.3, "Ni": 10.6, "Rh": 14.4}}, "ground_state": {"method": "r²SCAN", "program": "our DFT code", "energy_above_hull_meV_per_atom": 7, "magnetic_order": "ferromagnetic"}, "notes_on_the_results": {"notes": ["The remaining notes are on the crystal's structure and ground state.", "The ground state leaves out spin–orbit coupling, which is strong on Rh, and can change or remove the moments, and with them the order and any gap."]}, "run_times": {"this_property": ["Our DFT code, r²SCAN single point with Bader charges (13 atoms, 640 k-points, spin-polarised): 1.9 min on 16 vCPUs (AMD EPYC)."]}}